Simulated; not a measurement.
{"formula": "Ca2Cu15Al2", "space_group": "R-3m", "property": "plasma frequency and Fermi velocity", "method": {"name": "r²SCAN", "program": "The DFT code and BoltzTraP2 26.3.1", "known_error": "In our tests on 28 metals, its plasma frequencies missed the measured ones by 13% in the median and were mostly too high, most of all in the magnets Fe and FeSn, at 1.7 and 2.6 times the measured."}, "notes": ["BoltzTraP2 interpolated the bands from 4879 irreducible k-points. The sums over the Fermi surface are at 300 K, without spin–orbit coupling. The plasma frequency is Drude's, unscreened. All electrons are taken to have one mean free path λ, which isn't calculated. Correlations that make electrons heavier are left out."], "values": {"plasma_frequency_eV": 5.2, "rms_fermi_velocity_1e5_m_per_s": 6.18, "resistivity_times_mean_free_path_1e-16_ohm_m2": 11.8, "lowest_plasma_frequency_eV": 5.02, "highest_plasma_frequency_eV": 5.29, "resistivity_times_mean_free_path_along_best_axis_1e-16_ohm_m2": 11.3, "resistivity_times_mean_free_path_along_worst_axis_1e-16_ohm_m2": 13.0}, "structure": {"cell": {"a": 8.505, "c": 12.608}, "sites": [["Ca", "6c", 0, 0, 0.3499], ["Cu", "9d", 0.5, 0, 0.5], ["Cu", "18f", 0.2935, 0, 0], ["Cu", "18h", 0.1645, 0.8355, 0.1792], ["Al", "6c", 0, 0, 0.1024]], "relaxed_in": "r²SCAN", "starting_structure": "a calculated one from the Alexandria database"}, "ground_state": {"method": "r²SCAN", "program": "dft", "energy_above_hull_meV_per_atom": 41, "magnetic_order": "none"}, "notes_on_the_results": {"notes": ["The plasma frequency is 5.29 eV in the ab plane and 5.02 along c, with a root mean square of 5.20. On their own k-mesh, these sums have 0.38 states per eV and atom at the Fermi level.", "The resistivity times λ is 11.3 × 10⁻¹⁶ Ω m² in the ab plane and 13.0 along c, with a harmonic mean of 11.8."]}, "run_times": {"this_property": ["r²SCAN single point with band energies, 24 runs (19 atoms, 175 k-points): from 13 s (bands at 44 k-points) to 2.3 min (bands at 488 k-points) on 16 vCPUs (Intel Xeon), summing to 30 min.", "BoltzTraP2, band interpolation and Boltzmann transport, 5 runs (19 atoms, 8 bands): from 4 s (44 irreducible k-points) to 30 s (1,794 irreducible k-points) on 4 vCPUs (AMD EPYC), summing to 54 s.", "BoltzTraP2, band interpolation and Boltzmann transport (19 atoms, 8 bands, 4,879 irreducible k-points): 90 s on 32 vCPUs (AMD EPYC).", "Together these used 8.8 vCPU-hours."]}}